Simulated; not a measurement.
{"formula": "Li3Zn2SbO6", "space_group": "C2/m", "property": "point defect", "of": {"defect": "interstitial H"}, "method": {"name": "r²SCAN supercell at one k-point, searched from several starting structures in PBEsol, corrected for its size, and set against HSE06's band edges", "program": "VASP 6.6.1, with our DFT code for the band edges and the permittivity, and pydefect 0.10.1 for the correction"}, "notes": ["Charges from +1 to −1 were calculated, in a supercell of 96 atoms whose images lie 10.4 Å apart. There, at one mean-value k-point, away from Γ, VASP relaxed twelve defect structures with PBEsol, and then, with r²SCAN, the best at each charge that the defect held. A relaxation stops, often at its first step in the second functional, once it is predicted to gain under 4 meV more in the first or 8 meV in the second, and that gain is counted. One that runs out of steps may have up to 50 meV left. The size correction (after Kumagai and Oba) uses a static permittivity of 14 to 25 by axis.", "Only its likeliest places were calculated, so a lower one may have been missed. Only the nearest neighbours are listed, so longer bonds may be left out. HSE06 often makes so wide a gap too narrow, by a few tenths of an eV or, in the widest, by over 2 eV, so levels may lie further from one edge or both than is given, and one just inside the true gap may be missed. The edges' error also passes into the formation energies of charged states, and of those with a shallow or localised carrier.", "The remaining notes are on the crystal's structure and ground state.", "The gap in r²SCAN is typically 20 to 30% too narrow, by our tests."], "caution": "Some of these results are doubtful; see the notes after them.", "values": {"host_band_gap_eV": 4.55, "stable_charges": null, "transition_levels": [{"charges": "+1/0", "above_valence_band_eV": null, "below_conduction_band_eV": null}, {"charges": "0/-1", "above_valence_band_eV": null, "below_conduction_band_eV": null}], "formation_energy_with_fermi_level_at_valence_band_top_eV": {"+1": -1.73, "0": null, "-1": 6.37}, "formation_energy_with_fermi_level_in_mid_gap_eV": 0.55, "growth_for_these_energies": {"favours_the_defect": "most", "chemical_potentials_from_elements_at_0_K_eV": {"H": -0.71}, "in_equilibrium_with": ["H₂ gas at 1000 K and 1 bar"]}, "unpaired_electrons": {"+1": 0, "0": 1, "-1": 0}}, "structure": {"cell": {"a": 5.246, "b": 9.035, "c": 5.181, "beta": 110.21}, "sites": [["Li", "2a", 0, 0, 0], ["Li", "4g", 0, 0.329, 0], ["Zn", "4h", 0, 0.1664, 0.5], ["Sb", "2d", 0, 0.5, 0.5], ["O", "4i", 0.263, 0, 0.7284], ["O", "8j", 0.235, 0.3425, 0.7356]], "relaxed_in": "r²SCAN", "starting_structure": "a calculated one from the Materials Project"}, "ground_state": {"method": "r²SCAN", "program": "our DFT code", "energy_above_hull_meV_per_atom": 13, "magnetic_order": "none"}, "notes_on_the_results": {"notes": ["Aligned by the mean electrostatic potential, HSE06's valence-band top lies 0.94 eV below r²SCAN's, and its conduction-band bottom 0.28 eV above r²SCAN's, whose gap is 3.33 eV with the supercell's settings. These values leave out spin–orbit coupling, which hardly changes the ground state's gap. Unless it is said below, a deep level stays put while those edges move, so its depth changes by that edge's shift.", "The charges' crossing (+1/−1) lies 4.05 eV above the valence-band top.", "At a charge of +1, it has 1 O at 1.01 Å. At a charge of −1, it has 1 O at 0.96 Å, and one O atom has moved 0.8 Å off its site. At a charge of 0 the defect has the localised electron. 31% of its orbital is on one Sb, with 57% in all on five O nearby. The Sb's 6 bonds to O, of 1.97 to 2.07 Å, lengthen by between 0.02 and 0.36 Å.", "The following capture's numbers are only for information, and aren't settled, since the energy of one of its two charges isn't. At a charge of 0 the defect can capture a hole from the valence-band top, which frees 3.82 eV. The atoms then move, by 2.2 amu^½ Å in mass-weighted distance, and give 1.82 eV to phonons, so the emission peaks at 2.01 eV. Of that relaxation, 0.43 eV is the correction for the cell's size, mostly for the ions' polarisation beyond it. The motion and its forces are only those within the cell. By the forces that set off that motion, the phonons' mean energy is 63 meV, and so the Huang–Rhys factor is 29. That makes the band 0.80 eV wide at half its height in the cold, and 0.87 eV at 300 K. The two states' parabolas cross 0.55 eV up, which is the classical barrier to capture without light. Any error in HSE06's gap passes into these energies.", "In r²SCAN the lowest state at a charge of −1 came from the proton's own structure, and lies 0.88 eV below the best from the other starting structures. From +1 to that state the H stays bonded to O, and one Sb–O bond lengthens from 2.07 to 2.74 Å.", "At a charge of 0 the electron is loosely trapped. In our tests such ones came out up to 1.1 eV deeper than in HSE06, so that charge's energy and levels aren't settled. H is bonded at −1 as it is at +1, so it isn't a hydride there, and the two electrons are on the host.", "These numbers aren't settled, and are only for information. The charges that came out stable are +1, 0 and −1. With the Fermi level at the valence-band top, the formation energy came out at 2.10 eV at a charge of 0. A localised carrier's energy is from an orbital of the distorted cell without it, and moves with its band edge from r²SCAN to HSE06. Counted from the valence-band top, the runs put the level (+1/0) at 3.82 eV and the level (0/−1) at 4.28 eV.", "H₂ is taken as no richer than at 1000 K and 1 bar, and all else is at 0 K. Steam and hydrogen's other gaseous compounds are counted only as solids at 0 K, so in a crystal that hydrogen reduces easily the true formation energy is higher. With the Fermi level less than 1.73 eV above the valence-band top its energy is below zero, so it would form until it had pushed the Fermi level back."], "on_the_method": {"known_error": "This sort of defect wasn't checked systematically, but donors' levels deeper than 0.1 eV were 0.4 eV from measured ones on average, and anion vacancies' 0.6 eV; formation energies were 0.5 eV off for Schottky and Frenkel pairs, nearly all in halides, and a like calculation of neutral oxygen vacancies was 0.8 eV off."}}, "run_times": {"this_property": ["Our DFT code, r²SCAN single point (12 atoms, 100 k-points): 9 s on 4 vCPUs (AMD EPYC).", "Our DFT code, HSE06 single point with band energies (12 atoms, 40 k-points, bands at 2 k-points): 23 s on 16 vCPUs (AMD EPYC).", "Our DFT code, r²SCAN single point with band energies (12 atoms, 180 k-points, bands at 4 k-points): 12 s on 4 vCPUs (AMD EPYC).", "Our DFT code, r²SCAN DFPT Γ-point phonons, permittivity and Born charges with their ground state (12 atoms, 100 k-points, further k-points of its own for the field's response): 21 s on 16 vCPUs (AMD EPYC).", "pydefect, finite-size charge corrections, 18 runs: 2 to 4 s each on 4 vCPUs (AMD EPYC), summing to 44 s.", "Its runs, timed or not, include those on the perfect crystal, and any on an element, but not those behind its hull of competing phases."]}}